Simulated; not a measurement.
{"formula": "CsFeF4", "space_group": "Pmma", "property": "band gap", "method": {"name": "HSE06, without phonons or spin–orbit coupling", "program": "dft", "known_error": "In our tests on 44 magnetic insulators of 3d metals, HSE06 missed the measured gap, mostly an edge of absorption, by 0.7 eV on average, and was usually too wide."}, "notes": ["Whether the gap is direct is judged in the zone of the magnetic cell, which is twice as large as the crystal's primitive cell and folds its bands.", "Excitations within a partly filled d shell can absorb light far below this gap.", "The remaining notes are on the crystal's structure and ground state.", "r²SCAN+U can choose the wrong magnetic order, or give one to a crystal that really has none."], "values": {"band_gap_eV": 4.88, "gap_type": "indirect, but nearly direct", "least_direct_gap_eV": 4.89, "sizes_of_the_largest_moments_within_atomic_spheres_μB": {"Fe": 4.06, "F": 0.12}}, "structure": {"cell": {"a": 7.799, "b": 3.939, "c": 6.527}, "sites": [["Cs", "2e", 0.25, 0, 0.4619], ["Fe", "2b", 0, 0.5, 0], ["F", "2a", 0, 0, 0], ["F", "2f", 0.25, 0.5, 0.0527], ["F", "4j", 0.0335, 0.5, 0.7148]], "relaxed_in": "r²SCAN+U (U = 2.5 eV on Fe)", "starting_structure": "a calculated one from the Materials Cloud three-dimensional crystals database, as copied in the data set Massive Atomic Diversity"}, "ground_state": {"method": "r²SCAN+U", "program": "dft", "energy_above_hull_meV_per_atom": 0, "band_gap_eV": 3.57, "magnetic_order": "antiferromagnetic"}, "notes_on_the_results": {"notes": ["The remaining notes are on the crystal's structure and ground state.", "The crystal's relaxation began in space group Pbcm with 24 atoms in the primitive cell, and ended within 0.03 Å of the higher symmetry of space group Pmma."]}, "run_times": {"this_property": ["HSE06 single point with band energies (24 atoms, 3×3×3 k-mesh, bands at 5 k-points, spin-polarised): 51 s on 16 vCPUs (AMD EPYC)."]}}